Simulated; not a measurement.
{"formula": "Cu3CdTi4O12", "space_group": "Im-3", "property": "refractive index and optical absorption", "method": {"name": "r²SCAN by independent particles, moved to HSE06's gap, without excitons, local fields, phonons or spin–orbit coupling", "program": "dft", "known_error": "We have no test on magnets, and in our tests on 54 other crystals with direct gaps over 1.2 eV, it missed the refractive index measured below the gap by 3% on average."}, "notes": ["The onsets share the error of HSE06's gap. In our tests on nine magnetic oxides of copper, HSE06's gap was always wider than the measured one, by 1.4 eV on average.", "The remaining notes are on the crystal's structure and ground state.", "r²SCAN can choose the wrong magnetic order, or give one to a crystal that really has none."], "caution": "Some of these results are doubtful; see the notes after them.", "values": {"refractive_index_at_long_wavelengths": 2.39, "electronic_permittivity": 5.7, "refractive_index_at_589_nm": 2.49, "abbe_number": 17, "onset_of_direct_absorption_at_1_per_μm_eV": 3.54, "onset_above_band_gap_eV": 0.32, "onset_of_direct_absorption_at_10_per_μm_eV": 3.6, "direct_absorption_at_589_nm_per_μm": 0, "efficiency_of_an_ideal_solar_cell_0.5_μm_thick_by_direct_absorption_percent": 1.4}, "structure": {"cell": {"a": 7.384}, "sites": [["Cu", "6b", 0, 0.5, 0.5], ["Cd", "2a", 0, 0, 0], ["Ti", "8c", 0.25, 0.25, 0.25], ["O", "24g", 0, 0.1782, 0.3047]], "relaxed_in": "r²SCAN", "starting_structure": "a measured one from the Crystallography Open Database"}, "ground_state": {"method": "r²SCAN", "program": "dft", "energy_above_hull_meV_per_atom": 32, "magnetic_order": "antiferromagnetic"}, "notes_on_the_results": {"notes": ["Every transition is moved up by 2.03 eV, which makes the least direct gap 3.35 eV, as in HSE06. The band gap in HSE06 is 3.22 eV, and without phonons nothing is absorbed between the two.", "The transition across r²SCAN's least direct gap is forbidden or nearly so: its Kane energy 2|p|²/m is under 0.01 eV. The first transition at that point whose mean Kane energy is 1 eV or more lies 2.14 eV higher.", "Up to 10 eV, the mean ε₂, smoothed, has peaks of 3.6 at 3.7 eV, 8.3 at 6.1 eV and 5.7 at 8.2 eV.", "The shift exceeds the gap that it corrects, so the strength of the absorption near the edge is uncertain. Where that absorption is strong, the index is uncertain too, even at long wavelengths. In a magnet one shift for all transitions is crude, and those within an ion's own shell, which colour many such crystals, are missing.", "The remaining notes are on the crystal's structure and ground state.", "Without a U, the gap in r²SCAN of a compound with moments on an open d shell can be several times too narrow."]}, "run_times": {"this_property": ["HSE06 single point with band energies (40 atoms, 3×3×3 k-mesh, bands at 3 k-points, spin-polarised): 65 s on 32 vCPUs (AMD EPYC).", "r²SCAN single point with independent-particle optics, 2 runs (40 atoms, 108 k-points, spin-polarised): 30 s (1 k-point for the optics, 89 empty bands) and 19 min (138 empty bands) on 16 vCPUs (AMD EPYC).", "Together these used 5.8 vCPU-hours."]}}